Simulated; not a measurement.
{"formula": "Ca3GaAlSi2", "space_group": "Imm2", "property": "optical response and colour of a metal", "method": {"name": "r²SCAN", "program": "dft", "known_error": "In our tests on 21 metals, its reflectance near 633 nm missed the measured one by 4 percentage points in the median, but by 19 to 28 in copper, TiN and AuAl₂, and in an earlier test by 38 in VN."}, "notes": ["The spectrum is that of independent particles, without local fields or spin–orbit coupling. The free electrons' damping isn't calculated, but taken as 0.1 eV. The transitions between bands are smeared by 0.1 eV, and their lifetimes, which would smooth peaks and dips, are left out.", "A reflectance is a flat surface's at normal incidence, and the colour is that of its mirror reflection in daylight. They and ε are means over polarisations. The film is free-standing and has that mean ε, and the sunlight is AM1.5G. The sphere is far smaller than the wavelength, and a value for a range is a mean over photon energy.", "The lowest plasmon is taken as the first energy at which ε₁ rises through zero with an ε₂ under 2, or under 5 if that zero is sharp. The strongest peak of energy loss can lie far higher."], "values": {"unscreened_plasma_energy_of_free_electrons_eV": 2.66, "least_unscreened_plasma_energy_over_polarisations_eV": 1.09, "polarisation_of_plasmon_and_onset": "along a", "lowest_plasmon_eV": 0.75, "interband_onset_eV": 0.7, "width_of_clear_window_above_plasmon_eV": 0.0, "reflectance_percent": {"450 nm": 44, "550 nm": 43, "633 nm": 43, "650 nm": 42}, "permittivity_at_633_nm": {"ε1": 13, "ε2": 14}, "interband_ε2": {"0.5 eV": 4.7, "0.75 eV": 6.3, "1 eV": 12, "1.25 eV": 11, "1.5 eV": 8.1, "2 eV": 15, "3 eV": 13, "5 eV": 6.7}, "colour_CIELAB": {"L*": 72, "a*": -1, "b*": -1, "C*": 2}, "sunlight_absorbed_by_an_opaque_piece_percent": 58, "daylight_through_a_10_nm_film_percent": 27, "width_of_hyperbolic_range_eV": 0.38, "absorption_of_a_small_sphere_in_water_um2_per_um3": {"400 to 700 nm": 12, "700 to 1350 nm": 5.4}, "mean_interband_ε2_from_800_to_2500_nm": 9.1}, "structure": {"cell": {"a": 4.06, "b": 4.52, "c": 18.281}, "sites": [["Ca", "2a", 0, 0, 0], ["Ca", "2a", 0, 0, 0.3707], ["Ca", "2b", 0, 0.5, 0.6812], ["Ga", "2b", 0, 0.5, 0.117], ["Al", "2b", 0, 0.5, 0.2514], ["Si", "2a", 0, 0, 0.5416], ["Si", "2a", 0, 0, 0.8274]], "relaxed_in": "r²SCAN", "starting_structure": "a calculated one from the Open Quantum Materials Database"}, "ground_state": {"method": "r²SCAN", "program": "dft", "energy_above_hull_meV_per_atom": 0, "magnetic_order": "none"}, "notes_on_the_results": {"notes": ["The free electrons' plasma energy is 2.66 eV (3.3 along a, 3.1 along b and 1.1 along c). The plasmon is given for light polarised along a, where the crystal conducts best. With the transitions between bands, the lowest plasmon lies at 0.75 eV, where that polarisation's ε₁ rises through zero and ε₂, with the free electrons' part, is 3.8. With such a loss a zero counts only if its width is under a fifth of its energy, and this one's width is 0.13 eV, which depends on the assumed damping. By axis, the lowest plasmons are: 0.75 eV along a, none under 8 eV (a zero at 1.05 eV is too damped) along b and none under 8 eV (a zero at 0.20 eV is too damped) along c.", "Up to 8 eV, the mean ε₂ of the transitions between bands has local peaks of 13 at 1.1 eV and 18 at 2.4 eV. For light polarised along a, the ε₂ of the transitions between bands first reaches 1 at 0.70 eV. It is over 1 at the plasmon, so no clear window, in which it would stay under 1, opens there.", "At 633 nm, by axis, ε is 16 + 19i along a, 11 + 9.9i along b and 12 + 14i along c. Depending on the polarisation, it reflects 48% along a, 37% along b and 43% along c, a contrast of 11 points.", "Between 0.5 and 5 eV, a small sphere of it in water absorbs with its most prominent peak at 0.97 eV, where its cross-section for each volume is 8.2 μm² per μm³ and ε is −2.0 + 4.6i for the polarisation that absorbs most. By 5 eV that cross-section has risen further, to 77. The sphere's plasmon needs ε₁ near −3.5 and a small ε₂.", "From 0.3 eV, the lowest energy that is looked at, to 0.68 eV the crystal is hyperbolic: ε₁ is negative for one polarisation and positive for another, and in both larger in size than ε₂. The loss matters least at 0.43 eV, where ε is −38 + 13i along a, −27 + 19i along b and 21 + 2.3i along c. Its upper end is set by the negative ε₁, and just beyond it ε is −12 + 12i along b."]}, "run_times": {"this_property": ["r²SCAN single point with independent-particle optics (7 atoms, 392 k-points, 196-point k-mesh for the optics, 91 bands, k·p interpolation between the k-points): 69 s on 4 vCPUs (AMD EPYC)."]}}